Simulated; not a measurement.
{"subject": "Diffusion of one Mo adatom on Ir(111) under 1.5% of biaxial tension", "series": ["Adatoms on Ir(111) under 1.5% of biaxial tension, in which the adatom changes", "Mo adatoms on Ir(111), under strain, in which the biaxial strain changes"], "substrate": "The cell has Ir₆₄ and one adatom, in 11.01 × 11.01 Å at 60°, and is 22.1 Å high. It was cut from the fcc crystal (a = 3.834 Å in r²SCAN+rVV10), with close-packed rows along x, and its lowest 32 atoms are held. The clean slab was relaxed in each semilocal method, also from one random shake, which found nothing lower by over 0.02 eV. No other reconstruction was tried, whatever the real face does.", "method": {"r²SCAN+rVV10": "Plane-wave PAW in the DFT code, with a cutoff of 570 eV (the middle of a smooth one), 3 × 3 k-points centred on Γ, Gaussian smearing of 0.15 eV extrapolated to zero, and a dipole correction. Sites and saddles were run without spin, unless a test of each found a lower magnetic state. Each site and saddle is converged to 0.03 eV/Å on DFT's own forces, and each saddle's DFT curvature along its path is negative or nearly zero, unless a doubt says otherwise. Forces had an SCF tolerance of 1e-6 eV an atom, which is looser than the default. Each energy had the default, and the program's search for lower electronic states.", "PBEsol": "Converged in the same way at its own lattice constant (-0.1%), with a cutoff of 420 eV. Its points began at r²SCAN+rVV10's, and it had no search of its own for other sites or paths.", "RPBE": "Converged in the same way at its own lattice constant (+1.4%), with a cutoff of 420 eV. Its points began at r²SCAN+rVV10's, and it had no search of its own for other sites or paths.", "search": "The learned potential PET-MAD-S v1.6.0 and then PET-OMAD-S v1.0.0, corrected to this case's 12 r²SCAN+rVV10 points, proposed the structures. From 6 unlike places it found 2 sites and traced 2 paths between sites, and 4 exchanges with one surface atom, of which DFT followed the lowest if it came within about 0.6 eV of the hops. Every energy here is DFT's, but which sites a saddle joins, and the stability of each point in other directions, rest on that corrected potential. An exchange that DFT didn't follow can still end far below the adatom's lowest site.", "left_out": "The energies have no zero-point or thermal part, and no spin–orbit coupling. The cell is neutral, and the surface has no defects but those named."}, "known_errors": ["No measurement on a strained, capped, alloyed or partly covered metal was compared. Against 87 measured barriers on flat faces, mostly of metals, r²SCAN+rVV10's median error is 26% (0.08 eV), more often too high than too low, which misses our mark of 20%. Between cases that share an adatom or a substrate and differ by over 0.1 eV, it has the right order in 169 of 186 pairs, with a mean error of 47% of the mean difference. The measurements have errors too, and those of different laboratories sometimes differ severalfold. On the 67 that all three have, the median errors are 25% in r²SCAN+rVV10, 26% in PBEsol and 19% in RPBE.", "Against 26 measured adsorption energies of metal atoms, nearly all on metals, r²SCAN+rVV10's median error is 26% (0.53 eV; always guessing the measured median gives 15%), and it binds too strongly in 21. That misses our mark of 10%.", "A harder search from other starts, begun on another potential, was made for 24 random cases of this sort. It changed none of 31 barriers by over 0.03 eV, and 2 more had a value in only one of the searches. Rearranged structures are only met by chance, and it met one over 0.1 eV below the usual search's lowest in 1 of those cases. In one its lowest site was 1.6 eV (20%) higher.", "In 15 random cases on flat metals, two more layers with a finer k-mesh and more vacuum changed barriers by a mean of 0.01 eV (2% of their mean size) and at most 0.03 eV, and adsorption energies by a mean of 0.04 eV (1% or less of their mean size) and at most 0.14 eV. In 1 case the larger cell gave no barrier. In one more the two cells' lowest sites were unlike structures, 2.8 eV apart.", "In 11 random cases on flat metals, a wider cell changed barriers by a mean of 0.01 eV (3% of their mean size) and at most 0.07 eV, and adsorption energies by a mean of 0.04 eV (1% of their mean size) and at most 0.11 eV. In one more the two cells' lowest sites were unlike structures, 1.1 eV apart."], "meanings": "An adsorption energy is from the clean slab and the free atom, and is negative where the atom binds. A barrier for hopping is the highest saddle on the lowest route that was found from the adatom's lowest site to a copy of it, less that site's energy. A structure counts as rearranged, and not as a site, if an atom of the slab has left its place, or if the adatom lies over 2 Å below where it would touch the slab from above (by covalent radii).", "doubts": ["Some of these results are doubtful; see the notes after them."], "energies_eV": {"barrier for hopping, in the easiest direction": {"r²SCAN+rVV10": 0.604, "PBEsol": 0.62, "RPBE": 0.584}, "adsorption energy": {"r²SCAN+rVV10": -5.09, "PBEsol": -6.079, "RPBE": -4.826}}, "agreement_between_methods": ["The barrier for hopping spans 0.036 eV among these 3 methods, or 6% of their mean size.", "The adsorption energy spans 1.253 eV among these 3 methods, or 24% of their mean size.", "They agree on the sign of each energy that more than one of them gives."], "rates_per_second": {"about": "At 25, 100, 250 and 400 °C, for crossing one copy of that saddle from the site that its barrier counts from, by transition-state theory with no tunnelling or recrossing. Every method takes r²SCAN+rVV10's prefactors, which treat the adatom alone, on a held slab, as a quantum harmonic oscillator. The prefactors haven't been checked against measurements, and an error of 0.1 eV in a barrier changes a rate 49-fold at 25 °C and 5.6-fold at 400 °C.", "hopping, in the easiest direction": {"prefactor": "3.7e12, 3.7e12, 3.6e12, 3.6e12 (from vibrations of 4.4, 4.4 and 7.9 THz at the site, and 5.5 and 7.8 THz across the saddle)", "r²SCAN+rVV10": "2.3e2, 2.5e4, 5.5e6, 1.1e8", "PBEsol": "1.2e2, 1.5e4, 3.9e6, 8.3e7", "RPBE": "4.9e2, 4.7e4, 8.6e6, 1.5e8", "fastest_over_slowest": "4.1, 3.1, 2.2, 1.9"}}, "routes_in_r²SCAN+rVV10": {"barrier for hopping, in the easiest direction": "Routes of this height span the whole plane. On the corrected potential one of them has 2 moves, of 1.6 and 1.6 Å, and advances by (2.8, 0.0) Å."}, "sites_and_saddles_in_r²SCAN+rVV10": {"lowest site": {"place": "an hcp hollow (above an atom of the second layer)", "nearest_neighbours_A": "3 Ir at 2.35", "height_over_the_clean_slab's_outermost_atom_A": 1.66, "most_displaced_atom_of_the_slab": "Ir, by 0.18 Å", "adatom's_Bader_charge_e": 0.84, "adatom's_Hirshfeld_moment_muB": 0.0, "change_in_the_work_function_eV": -0.93, "atoms_around_the_adatom_A": "Mo 0.00 0.00 0.00; Ir 0.00 -1.75 -1.57; Ir 1.51 0.87 -1.57; Ir -1.51 0.87 -1.57; Ir -2.78 -1.61 -1.65; Ir 2.78 -1.61 -1.65; Ir 0.00 3.21 -1.65; Ir 0.00 0.00 -3.79"}, "saddle of the hop": {"energy_over_the_lowest_site_eV": 0.604, "place": "a bridge", "nearest_neighbours_A": "2 Ir at 2.27", "height_over_the_clean_slab's_outermost_atom_A": 1.68, "most_displaced_atom_of_the_slab": "Ir, by 0.23 Å", "adatom's_Bader_charge_e": 0.82, "adatom's_Hirshfeld_moment_muB": 0.0, "change_in_the_work_function_eV": -0.93, "adatom's_rough_share_of_the_motion_along_the_path": 0.86, "atoms_around_the_adatom_A": "Mo 0.00 0.00 0.00; Ir -0.85 -1.35 -1.62; Ir 0.74 1.41 -1.62; Ir 1.98 -1.14 -1.55; Ir -2.15 1.24 -1.60; Ir -0.76 0.44 -3.81; Ir 3.41 1.26 -1.68; Ir 0.61 -3.59 -1.68; Ir -3.55 -1.16 -1.68; Ir -0.77 3.65 -1.69"}, "other site 1": {"energy_over_the_lowest_site_eV": 0.239, "place": "an fcc hollow (above no atom of the second layer)", "nearest_neighbours_A": "3 Ir at 2.34", "height_over_the_clean_slab's_outermost_atom_A": 1.68, "most_displaced_atom_of_the_slab": "Ir, by 0.21 Å", "adatom's_Bader_charge_e": 0.84, "adatom's_Hirshfeld_moment_muB": 0.0, "change_in_the_work_function_eV": -0.89, "atoms_around_the_adatom_A": "Mo 0.00 0.00 0.00; Ir 0.00 1.75 -1.55; Ir -1.51 -0.87 -1.55; Ir 1.51 -0.87 -1.55; Ir 0.00 -3.23 -1.67; Ir 2.80 1.62 -1.67; Ir -2.80 1.62 -1.67; Ir 1.36 0.79 -3.82; Ir -1.36 0.79 -3.82; Ir 0.00 -1.57 -3.82"}}, "clean_surface": {"work_function_eV": {"r²SCAN+rVV10": 5.58, "PBEsol": 5.57, "RPBE": 5.31}, "top_layer's_d_band_centre_from_the_Fermi_level_eV": {"r²SCAN+rVV10": {"Ir": -2.21}}}, "free_atom": {"moment_muB": {"r²SCAN+rVV10": 6.0, "PBEsol": 6.0, "RPBE": 6.0}}, "notes_on_the_results": {"doubts": ["For the clean slab, the program warned in r²SCAN+rVV10 that it couldn't rule out a lower magnetic state."]}, "run_times": ["r²SCAN+rVV10 relaxation of a bulk metal in the DFT code (1 atoms): 12 s on 8 vCPUs (AMD EPYC).", "r²SCAN+rVV10 relaxation of a clean slab (64 atoms): 1,209 s on 16 vCPUs (AMD EPYC).", "search for sites and paths on the learned potential PET-MAD-S v1.6.0 (65 atoms): 245 s on 8 vCPUs (AMD EPYC).", "r²SCAN+rVV10 single points that steer the search in the DFT code, 2 runs (65 atoms): 249 to 321 s each on 16 vCPUs (AMD EPYC).", "search for sites and paths on the learned potential PET-OMAD-S v1.0.0, corrected to the DFT points so far, 2 runs (65 atoms): 83 to 94 s each on 8 vCPUs (AMD EPYC, Intel Xeon).", "r²SCAN+rVV10 points that settle a minimum, and its search for lower states, in the DFT code, 2 runs (65 atoms): 1,035 to 2,229 s each on 16 vCPUs (Intel Xeon).", "r²SCAN+rVV10 points that settle a saddle, and its search for lower states, in the DFT code (65 atoms): 834 s on 16 vCPUs (AMD EPYC).", "r²SCAN+rVV10 single point of a clean slab, with the search for lower states, in the DFT code (64 atoms): 2,660 s on 16 vCPUs (AMD EPYC).", "r²SCAN+rVV10 states of a free atom in the DFT code (1 atoms): 34 s on 8 vCPUs (AMD EPYC).", "r²SCAN+rVV10 single points for the adatom's vibrations in the DFT code, 2 runs (65 atoms): 279 to 336 s each on 16 vCPUs (AMD EPYC).", "PBEsol relaxation of a bulk metal in the DFT code (1 atoms): 8 s on 8 vCPUs (AMD EPYC).", "PBEsol relaxation of a clean slab, 2 runs (64 atoms): 33 to 259 s each on 16 vCPUs (AMD EPYC, Intel Xeon).", "PBEsol single point of a clean slab, with the search for lower states, in the DFT code (64 atoms): 308 s on 16 vCPUs (AMD EPYC).", "PBEsol states of a free atom in the DFT code (1 atoms): 10 s on 8 vCPUs (AMD EPYC).", "PBEsol points that settle a minimum, and its search for lower states, in the DFT code, 2 runs (65 atoms): 193 to 364 s each on 16 vCPUs (AMD EPYC, Intel Xeon 6975P-C).", "PBEsol points that settle a saddle, and its search for lower states, in the DFT code (65 atoms): 272 s on 16 vCPUs (AMD EPYC).", "RPBE relaxation of a bulk metal in the DFT code (1 atoms): 9 s on 8 vCPUs (AMD EPYC).", "RPBE relaxation of a clean slab, 2 runs (64 atoms): 30 to 419 s each on 16 vCPUs (AMD EPYC).", "RPBE single point of a clean slab, with the search for lower states, in the DFT code (64 atoms): 255 s on 16 vCPUs (AMD EPYC).", "RPBE states of a free atom in the DFT code (1 atoms): 9 s on 8 vCPUs (AMD EPYC).", "RPBE points that settle a minimum, and its search for lower states, in the DFT code, 2 runs (65 atoms): 177 to 1,143 s each on 16 vCPUs (AMD EPYC 9R45, Intel Xeon).", "RPBE points that settle a saddle, and its search for lower states, in the DFT code (65 atoms): 500 s on 16 vCPUs (Intel Xeon)."]}